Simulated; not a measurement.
{"formula": "MgCo5(P2O7)4", "space_group": "P1", "property": "relaxed structure and formation energy", "method": {"name": "r²SCAN+U (U = 2.3 eV on Co)", "program": "dft", "known_error": "On oxides and halides with a U in our tests, it missed measured formation enthalpies by 0.03 eV per atom and volumes by 1% on average. Its competing phases and elements may have used any of our builds. Put on one zero, their energies agreed within 0.13 meV per atom in nine of ten, but about one magnetic run in fifty ended in another state."}, "notes": ["DFT took every step of the relaxation. No distortion of lower symmetry was looked for, except any that an order of spins or orbitals brings, so the crystal may be unstable against one.", "The hull is built from a list of measured and predicted phases of these elements, in the same method. Most of those were relaxed by a learned potential and then loosely by DFT, which in a few left the potential's cell as it was.", "The energies of the metals with a U, and of O₂, F₂ and Cl₂, each have a shift that is fitted to measured formation enthalpies.", "A label such as Co1 counts that element's sites, in the structure's order.", "The formation energy is relative to hcp Mg, Co's fitted energy, black P (measured enthalpies usually start from red P or else from white P, which lies higher) and O₂'s fitted energy.", "Its gap is called direct or indirect in the zone of the magnetic cell, which is twice as large as the crystal's primitive cell and folds its bands.", "In our tests on oxides, the gap in r²SCAN with a U missed measured ones by 0.5 eV on average, and was about as often too wide as too narrow.", "r²SCAN+U can choose the wrong magnetic order, or give one to a crystal that really has none."], "caution": "Some of these results are doubtful; see the notes after them.", "structure": {"cell": {"a": 6.274, "b": 8.261, "c": 9.922, "alpha": 72.67, "beta": 87.97, "gamma": 86.09}, "sites": [["Mg", "1a", -0.0513, 0.0081, 0.0256], ["Co", "1a", 0.3523, 0.9306, 0.6699], ["Co", "1a", 0.3071, 0.8942, 0.2579], ["Co", "1a", 0.5076, 0.3035, 0.6093], ["Co", "1a", 0.689, 0.6942, -0.0172], ["Co", "1a", 0.6621, 0.6695, 0.546], ["P", "1a", 0.1849, 0.643, 0.9257], ["P", "1a", 0.1706, 0.5991, 0.6334], ["P", "1a", 0.2756, 0.2394, 0.3594], ["P", "1a", 0.4573, 0.0655, 0.9332], ["P", "1a", 0.5265, 0.5348, 0.2916], ["P", "1a", 0.7174, 0.3536, 0.8688], ["P", "1a", 0.8046, 0.9725, 0.2935], ["P", "1a", 0.8403, 0.0088, 0.5878], ["O", "1a", 0.0541, -0.0501, 0.6594], ["O", "1a", -0.0054, 0.8712, 0.2472], ["O", "1a", 0.1211, 0.578, 0.7952], ["O", "1a", 0.0721, 0.3344, 0.3643], ["O", "1a", 0.2405, 0.4996, 0.0489], ["O", "1a", 0.3473, 0.7288, 0.5862], ["O", "1a", 0.2759, 0.0017, 0.0379], ["O", "1a", 0.2519, 0.4257, 0.6223], ["O", "1a", 0.2817, 0.1025, 0.2829], ["O", "1a", 0.3793, 0.7559, 0.8663], ["O", "1a", 0.3784, 0.1498, 0.5076], ["O", "1a", 0.3364, 0.6656, 0.2715], ["O", "1a", 0.3992, 0.0966, 0.7777], ["O", "1a", 0.4623, 0.3597, 0.2801], ["O", "1a", 0.5122, 0.2446, 0.9407], ["O", "1a", 0.6112, 0.4953, 0.4415], ["O", "1a", 0.6544, 0.9403, 0.9725], ["O", "1a", 0.6494, 0.4376, 0.715], ["O", "1a", 0.6936, 0.6003, 0.1765], ["O", "1a", 0.7278, 0.4893, 0.9402], ["O", "1a", 0.7676, 0.1787, 0.6061], ["O", "1a", 0.7564, 0.1214, 0.1691], ["O", "1a", 0.6165, 0.8596, 0.3502], ["O", "1a", 0.6702, 0.8775, 0.646], ["O", "1a", 0.9066, 0.2305, 0.8834], ["O", "1a", 0.8781, 0.027, 0.4262], ["O", "1a", 0.9884, 0.7612, 0.9469], ["O", "1a", 0.9726, 0.6641, 0.5516]], "relaxed_in": "r²SCAN+U (U = 2.3 eV on Co)", "before_relaxation": {"source": "a calculated one from the Materials Project", "space_group": "P1", "cell": {"a": 7.324, "b": 7.922, "c": 10.21, "alpha": 72.56, "beta": 86.22, "gamma": 85.32}, "sites": [["Mg", "1a", 0, 0, 0], ["Co", "1a", 0.2625, 0.9514, 0.6668], ["Co", "1a", 0.2759, 0.9272, 0.2291], ["Co", "1a", 0.5038, 0.2947, 0.6183], ["Co", "1a", 0.7352, 0.6718, 0.0115], ["Co", "1a", 0.7541, 0.6306, 0.5482], ["P", "1a", 0.1521, 0.6465, 0.9158], ["P", "1a", 0.16, 0.588, 0.6432], ["P", "1a", 0.2768, 0.2534, 0.3686], ["P", "1a", 0.4593, 0.051, 0.9266], ["P", "1a", 0.5294, 0.5499, 0.307], ["P", "1a", 0.7047, 0.3418, 0.8702], ["P", "1a", 0.8331, 0.9729, 0.2978], ["P", "1a", 0.842, 0.0015, 0.5774], ["O", "1a", 0.0073, 0.0136, 0.6592], ["O", "1a", 0.0099, 0.9319, 0.2105], ["O", "1a", 0.0707, 0.5845, 0.7908], ["O", "1a", 0.097, 0.3519, 0.3643], ["O", "1a", 0.2184, 0.4913, 0.0263], ["O", "1a", 0.2515, 0.7639, 0.577], ["O", "1a", 0.2812, 0.0147, 0.0215], ["O", "1a", 0.2943, 0.4271, 0.6586], ["O", "1a", 0.3013, 0.1106, 0.291], ["O", "1a", 0.3007, 0.7753, 0.8368], ["O", "1a", 0.3465, 0.1559, 0.5186], ["O", "1a", 0.3762, 0.7018, 0.2751], ["O", "1a", 0.4079, 0.0892, 0.7745], ["O", "1a", 0.4428, 0.3762, 0.2991], ["O", "1a", 0.5219, 0.2354, 0.9349], ["O", "1a", 0.5817, 0.5071, 0.4601], ["O", "1a", 0.6131, 0.9111, 0.9722], ["O", "1a", 0.6644, 0.4207, 0.7124], ["O", "1a", 0.6909, 0.5796, 0.2073], ["O", "1a", 0.702, 0.4893, 0.9329], ["O", "1a", 0.7056, 0.1579, 0.5757], ["O", "1a", 0.714, 0.1154, 0.2089], ["O", "1a", 0.7399, 0.8, 0.3704], ["O", "1a", 0.749, 0.8243, 0.6325], ["O", "1a", 0.8697, 0.211, 0.8913], ["O", "1a", 0.9209, 0.0242, 0.4231], ["O", "1a", 0.9884, 0.7663, 0.9563], ["O", "1a", 0.9995, 0.5648, 0.5606]]}}, "values": {"formation_energy_eV_per_atom": -2.078, "energy_above_hull_meV_per_atom": 95, "band_gap_eV": 0.38, "gap_is_direct": true, "least_direct_gap_eV": 0.38, "density_g_per_cm3": 3.44, "volume_Å3_per_atom": 11.66, "magnetic_order": "antiferromagnetic", "kind_of_order_is_decided_in_this_method": false, "net_moment_μB_per_formula_unit": 0.0, "dimensions_of_bonding": 3, "is_polar": true, "nearest_neighbours_Å": {"P–O": 1.46, "Co–O": 1.81, "Mg–O": 1.96}, "neighbours": {"Mg": "6 O at 1.96 to 2.39 Å", "Co1 and Co3": "6 O at 1.86 to 2.13 Å [CoO₆ octahedron, uneven bonds, angles 76 to 109°]", "Co2": "5 O at 1.81 to 2.14 Å [distorted CoO₅ square pyramid]", "Co4": "5 O (4 at 1.85 to 2.00 and 1 at 2.25 Å)", "Co5": "6 O at 1.95 to 2.23 Å [CoO₆ octahedron, uneven bonds, angles 75 to 106°]", "P1, P2, P3, P4, P5, P6, P7 and P8": "4 O at 1.46 to 1.64 Å", "O1, O8, O9, O12, O19, O20, O21 and O28": "1 P at 1.49 to 1.54 Å and 1 Co at 1.81 to 1.95 Å (P–O–Co 134 to 163°)", "O2, O7 and O17": "1 P at 1.52 to 1.54 Å, 1 Co at 1.99 to 2.11 Å and 1 Mg at 2.06 to 2.17 Å", "O3, O14, O15 and O26": "2 P at 1.56 to 1.64 Å (128 to 146° apart)", "O4 and O5": "1 P at 1.46 Å", "O6, O10, O11, O13, O16, O18, O23 and O24": "1 P at 1.53 to 1.58 Å and 2 Co at 2.00 to 2.25 Å", "O22": "1 P at 1.48 Å and 1 Mg at 2.21 Å", "O25": "1 P at 1.49 Å and 1 Mg at 1.96 Å", "O27": "1 P at 1.57 Å, 1 Co at 1.98 Å (P–O–Co 126°) and 1 Mg at 2.39 Å"}, "shortest_distances_of_other_pairs_Å": {"Co–Co": 3.11, "Mg–Co": 3.17}, "lowest_mixture_of_other_formulas": [{"formula": "Co2P2O7", "space_group": "P2_1/c", "share_of_atoms": 0.524, "formation_energy_eV_per_atom": -2.133, "structure_is_from": "the Materials Project"}, {"formula": "MgCoP4O12", "space_group": "C2/c", "share_of_atoms": 0.429, "formation_energy_eV_per_atom": -2.465, "structure_is_from": "the Materials Project"}, {"formula": "O2", "share_of_atoms": 0.048}], "energy_above_that_mixture_meV_per_atom": 95}, "notes_on_the_results": {"notes": ["The crystal's relaxation moved far from the starting structure.", "Through its 6 O, Mg shares edges with 2 Co and 1 P, and corners with 4 P. Through their 6 O, Co1 and Co5 each share edges with 2 Co, and corners with 1 Co (Co–O–Co 118 to 122°) and 6 P. Through their 5 O, Co2 and Co4 each share an edge with 1 Mg, and corners with 1 Co (Co–O–Co 118 to 122°) and 5 P. Through its 6 O, Co3 shares edges with 2 Co, and corners with 6 P. Through its 4 O, each P shares an edge with 0 to 1 Mg, and corners with 0 to 2 Mg, 3 to 4 Co and 1 P (P–O–P 128 to 146°).", "Started from a learned potential's guess instead, DFT ends with 8 of the 42 atoms over 0.15 Å from the places that are given, by up to 0.46 Å for O. That is 17 meV lower for all 42 atoms together, though on another k-mesh.", "No other structure of this formula was found to lie lower.", "Occupations of the d shells' natural orbitals, out of 1 for each spin, with U = 2.3 eV on Co: Co1, majority 1.00 × 3, 0.99 × 2 and minority 1.00, 0.32, 0.24, 0.18, 0.13; Co2, majority 1.00 × 3, 0.99, 0.98 and minority 1.00, 0.33, 0.28, 0.18, 0.12; Co3, majority 1.00 × 3, 0.99 × 2 and minority 1.00, 0.36, 0.18 × 2, 0.14; Co4, majority 1.00 × 3, 0.99 × 2 and minority 1.00, 0.35, 0.22, 0.17, 0.15. Other sites are left out.", "The electrons with a U may settle in several states, and this is the lowest that a search found in this cell."]}, "run_times": {"relaxation_and_ground_state": ["The learned potential PET-OMat, first guess at the structure, which DFT may not use (42 atoms): 25 s on 4 vCPUs (Intel Xeon).", "r²SCAN+U single point, 126 runs: from 10 s (42 atoms, 24 k-points, light settings) to 17 min (42 atoms, 96 k-points, spin-polarised) on 16 vCPUs, summing to 3.7 h.", "r²SCAN+U search for the lowest filling of the orbitals, 4 runs (spin-polarised, light settings): from 2.4 min to 19 min (both of those: 42 atoms, 8 k-points) on 16 vCPUs, summing to 43 min.", "r²SCAN+U relaxation, 17 runs: from 66 s (42 atoms, 45 k-points, 8 steps) to 38 min (84 atoms, 48 k-points, spin-polarised, 25 steps) on 16 vCPUs, summing to 3.2 h.", "r²SCAN+U single point, 3 runs (spin-polarised, light settings): from 3.1 min (42 atoms, 24 k-points) to 6.1 min (84 atoms, 12 k-points) on 16 vCPUs (AMD EPYC), summing to 12 min.", "r²SCAN+U single point (84 atoms, 40 k-points, spin-polarised): 29 min on 32 vCPUs (AMD EPYC).", "r²SCAN+U relaxation, with its SCF unconverged (84 atoms, 24 k-points, spin-polarised): 28 min on 16 vCPUs (Intel Xeon).", "r²SCAN+U relaxation (84 atoms, 24 k-points, spin-polarised, 10 steps): 98 min on 32 vCPUs (AMD EPYC).", "r²SCAN+U single point, with its SCF unconverged (84 atoms, 40 k-points, spin-polarised): 37 min on 16 vCPUs (Intel Xeon).", "r²SCAN+U single point with band energies, 2 runs (84 atoms, 48 k-points, spin-polarised): 6.2 min (bands at 45 k-points) and 11 min (bands at 125 k-points) on 16 vCPUs (Intel Xeon).", "Together these used 215 vCPU-hours."]}}